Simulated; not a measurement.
{"formula": "CaMnAgP", "space_group": "P4/nmm", "property": "electric field gradients and quadrupole couplings", "method": {"name": "r²SCAN", "program": "dft", "known_error": "In our tests on 74 crystals, none a known magnet or with a U, 83 quadrupole couplings lay typically 10% from the measured ones, but small ones can be far off, and in four salts with nearly degenerate d orbitals Fe's Mössbauer splittings were mostly 1.6 to 3 times too large."}, "notes": ["The gradients are for atoms at rest. Vzz is the tensor's principal value of largest size. A coupling is the size of eQVzz/h, for the isotope's tabulated quadrupole moment Q (Stone, IAEA, INDC(NDS)-0833, 2021).", "The gradients are those of the magnetic state, whose order, uneven filling of the orbitals or slight distortion can give a site a gradient or an asymmetry that the structure's symmetry forbids. Where it makes a site's atoms differ, the largest is given. An NQR line leaves out the hyperfine field of that order, which would split it.", "The remaining notes are on the crystal's structure and ground state.", "r²SCAN can give a metal moments that are too large, or that the real one lacks, and can choose the wrong order."], "caution": "Some of these results are doubtful; see the notes after them.", "structure": {"origin_choice": 2, "cell": {"a": 3.875, "c": 10.659}, "sites": [["Ca", "2c", 0.25, 0.25, 0.2583], ["Mn", "2a", 0.75, 0.25, 0], ["Ag", "2b", 0.75, 0.25, 0.5], ["P", "2c", 0.25, 0.25, 0.8635]], "relaxed_in": "r²SCAN", "starting_structure": "a calculated one from the Alexandria database"}, "values": {"sites": {"Ca": {"Vzz_1e21_V_per_m2": -1.54, "asymmetry": 0.0, "isotope": "43Ca", "quadrupole_coupling_size_MHz": 1.52, "highest_NQR_line_MHz": 0.326}, "Mn": {"Vzz_1e21_V_per_m2": 1.4, "asymmetry": 0.0, "Vzz_axis": "along c", "isotope": "55Mn", "quadrupole_coupling_size_MHz": 11.1, "highest_NQR_line_MHz": 3.34}, "Ag": {"Vzz_1e21_V_per_m2": 14.0, "asymmetry": 0.0}, "P": {"Vzz_1e21_V_per_m2": -0.35, "asymmetry": 0.0}}}, "ground_state": {"method": "r²SCAN", "program": "dft", "energy_above_hull_meV_per_atom": 82, "magnetic_order": "antiferromagnetic"}, "notes_on_the_results": {"notes": ["By Löwdin's projections, Mn's d orbitals hold 5.68 electrons, and dxy + dx²−y² − (dxz + dyz)/2 − dz² is −0.01, with z along the axis of Vzz. These counts move charge from anions to cations, so they compare only between sites with like neighbours, and to about 0.03 electron. A positive imbalance makes Vzz more positive, but uneven p orbitals, which aren't counted, often outweigh it.", "At Ca, Ag and P, a coarser mesh of k-points may change the gradient by up to a quarter, or by 0.04 × 10²¹ V/m² where it is small."]}, "run_times": {"this_property": ["r²SCAN single point with electric field gradients, 2 runs (16 atoms, spin-polarised): 15 s (324 k-points) and 34 s (576 k-points) on 16 vCPUs (AMD EPYC).", "r²SCAN single point (16 atoms, 576 k-points, spin-polarised): 26 s on 16 vCPUs (AMD EPYC).", "Together these used 20 vCPU-minutes."]}}